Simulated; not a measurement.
{"formula": "Mn3S4", "space_group": "P-1", "property": "magnetic ground state among collinear orders", "method": {"name": "r²SCAN", "program": "dft", "known_error": "On insulators without a U in our tests, it told rightly whether a magnet has a net moment or is an antiferromagnet in 124 of 135, missed measured ordered moments by 0.4 μB on average, and gave an order to 9 of 22 that really have none. Its competing phases and elements may have used any of our builds. Put on one zero, their energies agreed within 0.13 meV per atom in nine of ten, but about one magnetic run in fifty ended in another state."}, "notes": ["The moments are spins alone, and a site's is that within a sphere whose radius is about 0.4 of its atom's shortest bond.", "A label such as Mn1 counts that element's sites, in the structure's order."], "caution": "Some of these results are doubtful; see the notes after them.", "values": {"magnetic_order": "antiferromagnetic", "kind_of_order_is_decided_in_this_method": true, "net_moment_μB_per_formula_unit": 0.0, "site_moments_μB": {"Mn1": [4.18, -4.18], "Mn2": [3.62, -3.62], "S2": [0.08, -0.08]}, "list_of_orders": [{"order": "spins opposed in all of the Mn1–Mn2 pairs at 3.11 Å, half of the Mn2–Mn2 pairs at 3.42 Å, half of the Mn1–Mn2 pairs at 4.45 Å, none at 4.77 Å and none of the Mn2–Mn2 pairs at 5.33 Å", "energy_meV_per_magnetic_atom": -14.7}, {"order": "the ground state's order (spins opposed in all of the Mn1–Mn2 pairs at 3.11 Å, half of the Mn2–Mn2 pairs at 3.42 Å, half of the Mn1–Mn2 pairs at 4.45 Å, none at 4.77 Å and all of the Mn2–Mn2 pairs at 5.33 Å)", "energy_meV_per_magnetic_atom": -8.7}, {"order": "spins opposed in all of the Mn1–Mn2 pairs at 3.11 Å, all of the Mn2–Mn2 pairs at 3.42 Å, half of the Mn1–Mn2 pairs at 4.45 Å, all at 4.77 Å and all of the Mn2–Mn2 pairs at 5.33 Å", "energy_meV_per_magnetic_atom": -7.8}, {"order": "parallel spins", "energy_meV_per_magnetic_atom": 0}]}, "structure": {"cell": {"a": 3.691, "b": 6.065, "c": 6.495, "alpha": 64.99, "beta": 76.34, "gamma": 83.9}, "sites": [["Mn", "1a", 0, 0, 0], ["Mn", "2i", 0.3117, 0.2893, 0.4636], ["S", "2i", 0.1131, 0.4489, 0.7448], ["S", "2i", 0.3915, 0.0335, 0.2641]], "relaxed_in": "r²SCAN", "starting_structure": "a calculated one from the Alexandria database"}, "ground_state": {"method": "r²SCAN", "program": "dft", "energy_above_hull_meV_per_atom": 21}, "notes_on_the_results": {"notes": ["By their coarse meshes of k-points, the list's energies can be several meV off.", "The crystal's relaxation began in space group C2/m with 7 atoms in the primitive cell, and didn't keep that symmetry.", "Spins are opposed in all of the Mn1–Mn2 pairs at 3.15 Å and in none of the Mn2–Mn2 pairs at 3.28 Å.", "This is the lowest state found from 18 collinear starts. The list's distances and energies, per Mn, are from rougher runs with fewer k-points, on the structure to which parallel spins first relaxed. With the two compared states relaxed and with the full k-points, this state lies 87 meV per Mn below parallel spins. The order that is lowest in the list ends 15.5 meV per Mn above this one. The list leaves out further states, from −5.6 up.", "This order ends lower than in the list, after a relaxation that strains the crystal by up to 8.9% and shifts atoms by up to 0.16 Å.", "Parallel spins gain 11.4 meV per Mn by a distortion that changes the crystal's symmetry, to which an opposed order led, and the comparison allows for that.", "Calculated moments can open a gap as narrow as this crystal's in one that is really a metal, as r²SCAN's do in TaSe₂, though a real gap may also be wider."]}}